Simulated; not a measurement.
{"material": "amorphous Si₀.₆Zr₀.₄O₁.₇₁N₀.₁₉ on GaN", "family": "amorphous insulators on GaN and silicon carbide", "design": {"channel": "GaN", "host": "Si", "guest": "Zr", "share": 0.4, "nitrogen": 0.1}, "what": "one periodic stack of amorphous Si₀.₆Zr₀.₄O₁.₇₁N₀.₁₉ and GaN(0001), with two interfaces", "formula": "Ga120Zr16H18N128O77Si24", "method": "Quenched from the melt with the learned potential PET-MAD, and partly relaxed in r²SCAN with the channel's inner planes held. The barriers use this stack's line-up, HSE06 edges for the channel, and dielectric-dependent PBE0 edges for the vibrating glass. The channel is two mirrored halves, whose backs are capped with hydrogen and face each other across a gap.", "check_against_measurements": {"summary": "Barriers for holes were compared with 18 photoemission values from three groups, mostly of simple oxides on GaN. A change of insulator within one group's values was 0.63 eV off, against 1.03 eV for predicting no change, but among the metal oxides alone it was hardly better than predicting no change. Barriers for electrons failed the same check (1.6 eV off, no better than no change), and oxynitrides, the interface's own dipole and the other properties are unchecked.", "properties": {"barrier for holes": {"bar": "missed, with an error in a change of 0.63 eV, where 0.5 was allowed and predicting no change gives 1.03", "least_change_taken_as_resolved": "0.65 eV"}}, "failed": {"barrier for electrons": "an error in a change of 1.63 eV, against a bar of 0.50 and 1.60 for predicting no change"}}, "known_limit": "Against 12 measured cases on GaN and SiC, ten of this method's conduction edges were within about 0.8 eV, as often high as low. MgO's was about 3 eV too low, and that of an oxide of Al and Ti 1.5 eV too high. So a change in the barrier for electrons between insulators was no better than predicting none.", "caveats": ["By our own rule, a cell is partly crystallised if its cations' strongest Bragg peak is over half a perfect crystal's. Glassy ones have 0.15 to 0.4 of it, and some lie between.", "The hybrid's gaps of these glasses can miss those of real films by about 2 eV either way. Silica's is 9.9 eV against a measured 8.9 (Afanas'ev and Stesmans, 2000), and MgO's barriers on GaN are 2.3 eV for holes and 0.1 for electrons, against a measured 1.2 and 2.8 (Supardan and colleagues, 2019)."], "against_photoemission": "This very pair wasn't compared. In the check's SiO₂ on GaN, the barrier for holes is within 0.1 eV of the median of 2 series of measurements (whose values span 1.2 eV). Nitrogen moves the valence edge, and this design may miss by another amount.", "quench_ps": 13.8, "partly_crystallised": false, "strongest_bragg_peak_of_the_cations": 0.185, "barriers_ev": {"electrons": 2.83, "holes": 0.646}, "r2scan_gap_at_one_k_point_ev": 1.165, "largest_force_left_ev_angstrom": 0.082, "structure_from_learned_potential": {"lattice_angstrom": [[9.567, 5.524, 0.0], [-9.567, 5.524, 0.0], [0.0, 0.0, 47.138]], "sites_fractional": [["Ga", 0.9922, 0.4978, 0.5955], ["Ga", 0.1649, 0.8343, 0.5948], ["Ga", 0.9909, 0.9995, 0.5986], ["Ga", 0.1585, 0.3362, 0.5955], ["Ga", 0.3298, 0.6663, 0.5907], ["Ga", 0.333, 0.1672, 0.5963], ["Ga", 0.494, 0.5028, 0.5946], ["Ga", 0.667, 0.8314, 0.5949], ["Ga", 0.4968, 0.996, 0.5954], ["Ga", 0.6661, 0.3389, 0.5938], ["Ga", 0.8309, 0.6676, 0.5936], ["Ga", 0.8374, 0.1671, 0.5923], ["N", 0.1605, 0.666, 0.5816], ["N", 0.3327, 0.0015, 0.5816], ["N", 0.1623, 0.1665, 0.585], ["N", 0.3264, 0.4981, 0.5799], ["N", 0.5006, 0.8327, 0.5811], ["N", 0.4959, 0.3345, 0.5822], ["N", 0.6628, 0.6641, 0.581], ["N", 0.831, 0.9962, 0.5804], ["N", 0.6645, 0.1667, 0.5835], ["N", 0.8302, 0.5007, 0.5798], ["N", 0.0002, 0.8386, 0.5826], ["N", 0.9992, 0.3388, 0.5795], ["Ga", 0.1645, 0.6661, 0.5398], ["Ga", 0.3333, 0.0003, 0.5402], ["Ga", 0.1654, 0.1662, 0.5414], ["Ga", 0.3323, 0.4989, 0.5392], ["Ga", 0.5013, 0.8339, 0.5396], ["Ga", 0.4992, 0.3336, 0.5403], ["Ga", 0.6661, 0.6662, 0.5399], ["Ga", 0.8337, 0.9988, 0.5397], ["Ga", 0.6664, 0.1667, 0.5404], ["Ga", 0.8335, 0.5001, 0.5394], ["Ga", 0.0002, 0.8347, 0.5406], ["Ga", 0.0009, 0.335, 0.5393], ["N", 0.0, 0.5, 0.5266], ["N", 0.1667, 0.8333, 0.5266], ["N", 0.0, 0.0, 0.5266], ["N", 0.1667, 0.3333, 0.5266], ["N", 0.3333, 0.6667, 0.5266], ["N", 0.3333, 0.1667, 0.5266], ["N", 0.5, 0.5, 0.5266], ["N", 0.6667, 0.8333, 0.5266], ["N", 0.5, 0.0, 0.5266], ["N", 0.6667, 0.3333, 0.5266], ["N", 0.8333, 0.6667, 0.5266], ["N", 0.8333, 0.1667, 0.5266], ["Ga", 0.0, 0.5, 0.485], ["Ga", 0.1667, 0.8333, 0.485], ["Ga", 0.0, 0.0, 0.485], ["Ga", 0.1667, 0.3333, 0.485], ["Ga", 0.3333, 0.6667, 0.485], ["Ga", 0.3333, 0.1667, 0.485], ["Ga", 0.5, 0.5, 0.485], ["Ga", 0.6667, 0.8333, 0.485], ["Ga", 0.5, 0.0, 0.485], ["Ga", 0.6667, 0.3333, 0.485], ["Ga", 0.8333, 0.6667, 0.485], ["Ga", 0.8333, 0.1667, 0.485], ["N", 0.1667, 0.6667, 0.4715], ["N", 0.3333, 1.0, 0.4715], ["N", 0.1667, 0.1667, 0.4715], ["N", 0.3333, 0.5, 0.4715], ["N", 0.5, 0.8333, 0.4715], ["N", 0.5, 0.3333, 0.4715], ["N", 0.6667, 0.6667, 0.4715], ["N", 0.8333, 1.0, 0.4715], ["N", 0.6667, 0.1667, 0.4715], ["N", 0.8333, 0.5, 0.4715], ["N", 0.0, 0.8333, 0.4715], ["N", 1.0, 0.3333, 0.4715], ["Ga", 0.1667, 0.6667, 0.4299], ["Ga", 0.3333, 1.0, 0.4299], ["Ga", 0.1667, 0.1667, 0.4299], ["Ga", 0.3333, 0.5, 0.4299], ["Ga", 0.5, 0.8333, 0.4299], ["Ga", 0.5, 0.3333, 0.4299], ["Ga", 0.6667, 0.6667, 0.4299], ["Ga", 0.8333, 1.0, 0.4299], ["Ga", 0.6667, 0.1667, 0.4299], ["Ga", 0.8333, 0.5, 0.4299], ["Ga", 0.0, 0.8333, 0.4299], ["Ga", 1.0, 0.3333, 0.4299], ["N", 0.0, 0.5, 0.4164], ["N", 0.1667, 0.8333, 0.4164], ["N", 0.0, 0.0, 0.4164], ["N", 0.1667, 0.3333, 0.4164], ["N", 0.3333, 0.6667, 0.4164], ["N", 0.3333, 0.1667, 0.4164], ["N", 0.5, 0.5, 0.4164], ["N", 0.6667, 0.8333, 0.4164], ["N", 0.5, 0.0, 0.4164], ["N", 0.6667, 0.3333, 0.4164], ["N", 0.8333, 0.6667, 0.4164], ["N", 0.8333, 0.1667, 0.4164], ["Ga", 0.0, 0.5, 0.3748], ["Ga", 0.1667, 0.8333, 0.3748], ["Ga", 0.0, 0.0, 0.3748], ["Ga", 0.1667, 0.3333, 0.3748], ["Ga", 0.3333, 0.6667, 0.3748], ["Ga", 0.3333, 0.1667, 0.3748], ["Ga", 0.5, 0.5, 0.3748], ["Ga", 0.6667, 0.8333, 0.3748], ["Ga", 0.5, 0.0, 0.3748], ["Ga", 0.6667, 0.3333, 0.3748], ["Ga", 0.8333, 0.6667, 0.3748], ["Ga", 0.8333, 0.1667, 0.3748], ["N", 0.1667, 0.6667, 0.3613], ["N", 0.3333, 1.0, 0.3613], ["N", 0.1667, 0.1667, 0.3613], ["N", 0.3333, 0.5, 0.3613], ["N", 0.5, 0.8333, 0.3613], ["N", 0.5, 0.3333, 0.3613], ["N", 0.6667, 0.6667, 0.3613], ["N", 0.8333, 1.0, 0.3613], ["N", 0.6667, 0.1667, 0.3613], ["N", 0.8333, 0.5, 0.3613], ["N", 0.0, 0.8333, 0.3613], ["N", 1.0, 0.3333, 0.3613], ["H", 0.3333, 1.0, 0.3396], ["H", 0.1667, 0.1667, 0.3396], ["H", 0.3333, 0.5, 0.3396], ["H", 0.5, 0.8333, 0.3396], ["H", 0.6667, 0.6667, 0.3396], ["H", 0.6667, 0.1667, 0.3396], ["H", 0.8333, 0.5, 0.3396], ["H", 0.0, 0.8333, 0.3396], ["H", 1.0, 0.3333, 0.3396], ["Ga", 0.0039, 0.5028, 0.001], ["Ga", 0.1635, 0.8301, 0.0033], ["Ga", 0.0, 0.9983, 0.9985], ["Ga", 0.1642, 0.3321, 1.0], ["Ga", 0.3363, 0.6728, 0.0006], ["Ga", 0.3329, 0.1659, 0.9974], ["Ga", 0.5007, 0.5021, 0.0061], ["Ga", 0.664, 0.8372, 0.9987], ["Ga", 0.5002, 0.0012, 0.0036], ["Ga", 0.6742, 0.3364, 0.9993], ["Ga", 0.8294, 0.6654, 0.9995], ["Ga", 0.8335, 0.1719, 0.9992], ["N", 0.1707, 0.6679, 0.0154], ["N", 0.3316, 0.0031, 0.0137], ["N", 0.1675, 0.1664, 0.012], ["N", 0.3328, 0.5008, 0.0137], ["N", 0.5008, 0.8322, 0.015], ["N", 0.5009, 0.3328, 0.0119], ["N", 0.6651, 0.6713, 0.0139], ["N", 0.8338, 0.0025, 0.0119], ["N", 0.6679, 0.1706, 0.0142], ["N", 0.8373, 0.504, 0.0138], ["N", 0.9936, 0.8317, 0.0141], ["N", 0.0004, 0.3333, 0.0144], ["Ga", 0.1672, 0.6664, 0.0559], ["Ga", 0.333, 0.0008, 0.0553], ["Ga", 0.1667, 0.1663, 0.0543], ["Ga", 0.3318, 0.5002, 0.0557], ["Ga", 0.5003, 0.8322, 0.0558], ["Ga", 0.5, 0.3313, 0.055], ["Ga", 0.6682, 0.6692, 0.0556], ["Ga", 0.8337, 0.0007, 0.0541], ["Ga", 0.6681, 0.1679, 0.0553], ["Ga", 0.8344, 0.501, 0.055], ["Ga", 0.9984, 0.8332, 0.0552], ["Ga", 0.9997, 0.3331, 0.0552], ["N", 0.0, 0.5, 0.0687], ["N", 0.1667, 0.8333, 0.0687], ["N", 0.0, 0.0, 0.0687], ["N", 0.1667, 0.3333, 0.0687], ["N", 0.3333, 0.6667, 0.0687], ["N", 0.3333, 0.1667, 0.0687], ["N", 0.5, 0.5, 0.0687], ["N", 0.6667, 0.8333, 0.0687], ["N", 0.5, 0.0, 0.0687], ["N", 0.6667, 0.3333, 0.0687], ["N", 0.8333, 0.6667, 0.0687], ["N", 0.8333, 0.1667, 0.0687], ["Ga", 0.0, 0.5, 0.1102], ["Ga", 0.1667, 0.8333, 0.1102], ["Ga", 0.0, 0.0, 0.1102], ["Ga", 0.1667, 0.3333, 0.1102], ["Ga", 0.3333, 0.6667, 0.1102], ["Ga", 0.3333, 0.1667, 0.1102], ["Ga", 0.5, 0.5, 0.1102], ["Ga", 0.6667, 0.8333, 0.1102], ["Ga", 0.5, 0.0, 0.1102], ["Ga", 0.6667, 0.3333, 0.1102], ["Ga", 0.8333, 0.6667, 0.1102], ["Ga", 0.8333, 0.1667, 0.1102], ["N", 0.1667, 0.6667, 0.1238], ["N", 0.3333, 1.0, 0.1238], ["N", 0.1667, 0.1667, 0.1238], ["N", 0.3333, 0.5, 0.1238], ["N", 0.5, 0.8333, 0.1238], ["N", 0.5, 0.3333, 0.1238], ["N", 0.6667, 0.6667, 0.1238], ["N", 0.8333, 1.0, 0.1238], ["N", 0.6667, 0.1667, 0.1238], ["N", 0.8333, 0.5, 0.1238], ["N", 0.0, 0.8333, 0.1238], ["N", 1.0, 0.3333, 0.1238], ["Ga", 0.1667, 0.6667, 0.1653], ["Ga", 0.3333, 1.0, 0.1653], ["Ga", 0.1667, 0.1667, 0.1653], ["Ga", 0.3333, 0.5, 0.1653], ["Ga", 0.5, 0.8333, 0.1653], ["Ga", 0.5, 0.3333, 0.1653], ["Ga", 0.6667, 0.6667, 0.1653], ["Ga", 0.8333, 1.0, 0.1653], ["Ga", 0.6667, 0.1667, 0.1653], ["Ga", 0.8333, 0.5, 0.1653], ["Ga", 0.0, 0.8333, 0.1653], ["Ga", 1.0, 0.3333, 0.1653], ["N", 0.0, 0.5, 0.1789], ["N", 0.1667, 0.8333, 0.1789], ["N", 0.0, 0.0, 0.1789], ["N", 0.1667, 0.3333, 0.1789], ["N", 0.3333, 0.6667, 0.1789], ["N", 0.3333, 0.1667, 0.1789], ["N", 0.5, 0.5, 0.1789], ["N", 0.6667, 0.8333, 0.1789], ["N", 0.5, 0.0, 0.1789], ["N", 0.6667, 0.3333, 0.1789], ["N", 0.8333, 0.6667, 0.1789], ["N", 0.8333, 0.1667, 0.1789], ["Ga", 0.0, 0.5, 0.2204], ["Ga", 0.1667, 0.8333, 0.2204], ["Ga", 0.0, 0.0, 0.2204], ["Ga", 0.1667, 0.3333, 0.2204], ["Ga", 0.3333, 0.6667, 0.2204], ["Ga", 0.3333, 0.1667, 0.2204], ["Ga", 0.5, 0.5, 0.2204], ["Ga", 0.6667, 0.8333, 0.2204], ["Ga", 0.5, 0.0, 0.2204], ["Ga", 0.6667, 0.3333, 0.2204], ["Ga", 0.8333, 0.6667, 0.2204], ["Ga", 0.8333, 0.1667, 0.2204], ["N", 0.1667, 0.6667, 0.234], ["N", 0.3333, 1.0, 0.234], ["N", 0.1667, 0.1667, 0.234], ["N", 0.3333, 0.5, 0.234], ["N", 0.5, 0.8333, 0.234], ["N", 0.5, 0.3333, 0.234], ["N", 0.6667, 0.6667, 0.234], ["N", 0.8333, 1.0, 0.234], ["N", 0.6667, 0.1667, 0.234], ["N", 0.8333, 0.5, 0.234], ["N", 0.0, 0.8333, 0.234], ["N", 1.0, 0.3333, 0.234], ["H", 0.3333, 1.0, 0.2556], ["H", 0.1667, 0.1667, 0.2556], ["H", 0.3333, 0.5, 0.2556], ["H", 0.5, 0.8333, 0.2556], ["H", 0.6667, 0.6667, 0.2556], ["H", 0.6667, 0.1667, 0.2556], ["H", 0.8333, 0.5, 0.2556], ["H", 0.0, 0.8333, 0.2556], ["H", 1.0, 0.3333, 0.2556], ["Zr", 0.9449, 0.3068, 0.6556], ["O", 0.1655, 0.4934, 0.9174], ["Si", 0.8165, 0.1878, 0.9283], ["O", 0.8918, 0.6652, 0.8666], ["Si", 0.3283, 0.8187, 0.6457], ["N", 0.3833, 0.9904, 0.7878], ["O", 0.0235, 0.3382, 0.6954], ["Si", 0.4625, 0.3521, 0.7581], ["O", 0.7364, 0.8652, 0.8378], ["O", 0.0878, 0.8751, 0.7777], ["O", 0.978, 0.9616, 0.6402], ["O", 0.3757, 0.0482, 0.6828], ["Zr", 0.8218, 0.8969, 0.9309], ["Zr", 0.6677, 0.9648, 0.8635], ["Zr", 0.8816, 0.6975, 0.7034], ["Zr", 0.513, 0.9037, 0.7999], ["Si", 0.1767, 0.0387, 0.8596], ["O", 0.4664, 0.1989, 0.9082], ["Si", 0.8025, 0.2627, 0.815], ["O", 0.3076, 0.7085, 0.8887], ["O", 0.1473, 0.6007, 0.7459], ["O", 0.0324, 0.5232, 0.8741], ["O", 0.0031, 0.9788, 0.9591], ["O", 0.8194, 0.523, 0.6799], ["O", 0.6629, 0.8642, 0.9019], ["O", 0.8453, 0.3713, 0.7328], ["O", 0.3252, 0.5179, 0.6791], ["O", 0.7837, 0.5314, 0.9145], ["O", 0.2808, 0.2792, 0.9143], ["N", 0.3437, 0.9253, 0.7335], ["O", 0.1311, 0.806, 0.9657], ["O", 0.5956, 0.1524, 0.7489], ["Si", 0.7166, 0.0754, 0.6911], ["O", 0.2042, 0.7542, 0.8443], ["Zr", 0.1283, 0.2767, 0.8285], ["O", 0.0718, 0.6944, 0.9111], ["N", 0.9364, 0.8239, 0.9134], ["O", 0.5448, 0.6239, 0.8141], ["Si", 0.3241, 0.5253, 0.6454], ["O", 0.0878, 0.9187, 0.8366], ["Si", 0.93, 0.289, 0.7246], ["N", 0.9457, 0.4683, 0.6347], ["O", 0.6576, 0.0818, 0.92], ["Si", 0.7088, 0.3229, 0.7542], ["O", 0.172, 0.3955, 0.6342], ["O", 0.0648, 0.3349, 0.867], ["O", 0.1815, 0.3672, 0.9612], ["O", 0.4328, 0.3807, 0.7906], ["O", 0.9152, 0.1715, 0.6265], ["O", 0.4714, 0.8157, 0.8399], ["Zr", 0.1043, 0.2572, 0.9015], ["Zr", 0.1313, 0.9126, 0.9353], ["O", 0.725, 0.2069, 0.6721], ["Si", 0.3956, 0.9282, 0.7005], ["O", 0.2245, 0.9977, 0.8897], ["O", 0.3722, 0.3992, 0.7377], ["N", 0.4632, 0.9767, 0.8745], ["Si", 0.391, 0.0374, 0.8975], ["Si", 0.4044, 0.2682, 0.9306], ["O", 0.5287, 0.4245, 0.9393], ["O", 0.2452, 0.4596, 0.7983], ["O", 0.7997, 0.7922, 0.6821], ["O", 0.6518, 0.8526, 0.7855], ["Si", 0.816, 0.897, 0.6564], ["Si", 0.9345, 0.725, 0.7789], ["O", 0.1713, 0.1544, 0.6859], ["O", 0.8153, 0.7349, 0.798], ["O", 0.3236, 0.6724, 0.6329], ["Si", 0.911, 0.6717, 0.9002], ["O", 0.3287, 0.6547, 0.9601], ["Si", 0.351, 0.8152, 0.8605], ["O", 0.8066, 0.1279, 0.7199], ["Si", 0.8258, 0.5124, 0.6459], ["Si", 0.429, 0.0678, 0.7554], ["O", 0.1034, 0.1323, 0.8683], ["Si", 0.9079, 0.3331, 0.8708], ["Zr", 0.9903, 0.6161, 0.8381], ["O", 0.1972, 0.8375, 0.6345], ["O", 0.7644, 0.6352, 0.9623], ["Zr", 0.5175, 0.2317, 0.6628], ["N", 0.0027, 0.6249, 0.7933], ["O", 0.4675, 0.3439, 0.6842], ["O", 0.3297, 0.4023, 0.8403], ["O", 0.8453, 0.2073, 0.9614], ["O", 0.1298, 0.1504, 0.8006], ["O", 0.8164, 0.1558, 0.8671], ["O", 0.0337, 0.3083, 0.7502], ["Si", 0.1457, 0.6082, 0.8982], ["O", 0.7785, 0.3265, 0.7854], ["O", 0.5568, 0.9653, 0.6974], ["Zr", 0.1648, 0.0005, 0.6654], ["O", 0.6684, 0.3748, 0.6341], ["O", 0.966, 0.2901, 0.8088], ["O", 0.3259, 0.1571, 0.9571], ["O", 0.3648, 0.1746, 0.7563], ["O", 0.3482, 0.1571, 0.6359], ["O", 0.4533, 0.5198, 0.6316], ["Zr", 0.2178, 0.7823, 0.7664], ["Zr", 0.301, 0.3501, 0.6997], ["N", 0.6263, 0.4104, 0.749], ["O", 0.5098, 0.9737, 0.9667], ["O", 0.4701, 0.9531, 0.634], ["O", 0.8926, 0.7003, 0.7453], ["O", 0.0685, 0.8408, 0.6905], ["O", 0.3131, 0.7932, 0.6795], ["O", 0.3409, 0.9331, 0.9252], ["O", 0.048, 0.5142, 0.9636], ["O", 0.6593, 0.8413, 0.9589], ["O", 0.8043, 0.0228, 0.6721], ["Si", 0.6996, 0.489, 0.9445], ["O", 0.8899, 0.323, 0.9071], ["Zr", 0.0859, 0.4658, 0.7765], ["Zr", 0.2263, 0.0426, 0.8035], ["Si", 0.1816, 0.5092, 0.9524], ["O", 0.6785, 0.0978, 0.8182], ["O", 0.6984, 0.8309, 0.6325], ["O", 0.3168, 0.1325, 0.8413], ["Zr", 0.5101, 0.8895, 0.9328], ["Si", 0.4, 0.4793, 0.8108], ["O", 0.9164, 0.1112, 0.9194], ["Si", 0.6938, 0.7703, 0.8088], ["N", 0.8453, 0.3824, 0.8421], ["O", 0.3373, 0.7315, 0.7875], ["O", 0.8422, 0.6517, 0.6317], ["O", 0.7042, 0.3649, 0.9612]]}, "structure_after_r2scan": {"lattice_angstrom": [[9.567, 5.524, 0.0], [-9.567, 5.524, 0.0], [0.0, 0.0, 47.138]], "sites_fractional": [["Ga", 0.9921, 0.4956, 0.5956], ["Ga", 0.1652, 0.8319, 0.5956], ["Ga", 0.991, 0.9978, 0.599], ["Ga", 0.1593, 0.3342, 0.5954], ["Ga", 0.3301, 0.6638, 0.5914], ["Ga", 0.3305, 0.1639, 0.5965], ["Ga", 0.4945, 0.501, 0.5951], ["Ga", 0.6675, 0.8296, 0.5952], ["Ga", 0.4966, 0.9936, 0.5955], ["Ga", 0.6656, 0.3365, 0.5946], ["Ga", 0.8311, 0.6652, 0.5943], ["Ga", 0.8375, 0.1647, 0.5926], ["N", 0.1616, 0.6644, 0.5817], ["N", 0.3324, 0.9995, 0.5818], ["N", 0.1613, 0.1644, 0.5846], ["N", 0.3275, 0.4968, 0.5801], ["N", 0.5007, 0.83, 0.5812], ["N", 0.4953, 0.3319, 0.5826], ["N", 0.6632, 0.662, 0.5812], ["N", 0.8312, 0.994, 0.5804], ["N", 0.6646, 0.165, 0.5836], ["N", 0.8293, 0.4982, 0.58], ["N", 0.0004, 0.8362, 0.583], ["N", 0.9997, 0.3369, 0.5796], ["Ga", 0.1648, 0.666, 0.5401], ["Ga", 0.3331, 0.0001, 0.5404], ["Ga", 0.1651, 0.1658, 0.5415], ["Ga", 0.3325, 0.499, 0.5394], ["Ga", 0.5013, 0.8334, 0.5399], ["Ga", 0.4991, 0.3333, 0.5407], ["Ga", 0.6662, 0.666, 0.5402], ["Ga", 0.8338, 0.9985, 0.5398], ["Ga", 0.6663, 0.1666, 0.5407], ["Ga", 0.8332, 0.4999, 0.5396], ["Ga", 0.0003, 0.8345, 0.541], ["Ga", 0.001, 0.3349, 0.5394], ["N", 0.0, 0.5, 0.5266], ["N", 0.1667, 0.8333, 0.5266], ["N", 0.0, 0.0, 0.5266], ["N", 0.1667, 0.3333, 0.5266], ["N", 0.3333, 0.6667, 0.5266], ["N", 0.3333, 0.1667, 0.5266], ["N", 0.5, 0.5, 0.5266], ["N", 0.6667, 0.8333, 0.5266], ["N", 0.5, 0.0, 0.5266], ["N", 0.6667, 0.3333, 0.5266], ["N", 0.8333, 0.6667, 0.5266], ["N", 0.8333, 0.1667, 0.5266], ["Ga", 0.0, 0.5, 0.485], ["Ga", 0.1667, 0.8333, 0.485], ["Ga", 0.0, 0.0, 0.485], ["Ga", 0.1667, 0.3333, 0.485], ["Ga", 0.3333, 0.6667, 0.485], ["Ga", 0.3333, 0.1667, 0.485], ["Ga", 0.5, 0.5, 0.485], ["Ga", 0.6667, 0.8333, 0.485], ["Ga", 0.5, 0.0, 0.485], ["Ga", 0.6667, 0.3333, 0.485], ["Ga", 0.8333, 0.6667, 0.485], ["Ga", 0.8333, 0.1667, 0.485], ["N", 0.1667, 0.6667, 0.4715], ["N", 0.3333, 1.0, 0.4715], ["N", 0.1667, 0.1667, 0.4715], ["N", 0.3333, 0.5, 0.4715], ["N", 0.5, 0.8333, 0.4715], ["N", 0.5, 0.3333, 0.4715], ["N", 0.6667, 0.6667, 0.4715], ["N", 0.8333, 1.0, 0.4715], ["N", 0.6667, 0.1667, 0.4715], ["N", 0.8333, 0.5, 0.4715], ["N", 0.0, 0.8333, 0.4715], ["N", 1.0, 0.3333, 0.4715], ["Ga", 0.1667, 0.6667, 0.4299], ["Ga", 0.3333, 1.0, 0.4299], ["Ga", 0.1667, 0.1667, 0.4299], ["Ga", 0.3333, 0.5, 0.4299], ["Ga", 0.5, 0.8333, 0.4299], ["Ga", 0.5, 0.3333, 0.4299], ["Ga", 0.6667, 0.6667, 0.4299], ["Ga", 0.8333, 1.0, 0.4299], ["Ga", 0.6667, 0.1667, 0.4299], ["Ga", 0.8333, 0.5, 0.4299], ["Ga", 0.0, 0.8333, 0.4299], ["Ga", 1.0, 0.3333, 0.4299], ["N", 0.0, 0.5, 0.4164], ["N", 0.1667, 0.8333, 0.4164], ["N", 0.0, 0.0, 0.4164], ["N", 0.1667, 0.3333, 0.4164], ["N", 0.3333, 0.6667, 0.4164], ["N", 0.3333, 0.1667, 0.4164], ["N", 0.5, 0.5, 0.4164], ["N", 0.6667, 0.8333, 0.4164], ["N", 0.5, 0.0, 0.4164], ["N", 0.6667, 0.3333, 0.4164], ["N", 0.8333, 0.6667, 0.4164], ["N", 0.8333, 0.1667, 0.4164], ["Ga", 0.0, 0.5, 0.3748], ["Ga", 0.1667, 0.8333, 0.3748], ["Ga", 0.0, 0.0, 0.3748], ["Ga", 0.1667, 0.3333, 0.3748], ["Ga", 0.3333, 0.6667, 0.3748], ["Ga", 0.3333, 0.1667, 0.3748], ["Ga", 0.5, 0.5, 0.3748], ["Ga", 0.6667, 0.8333, 0.3748], ["Ga", 0.5, 0.0, 0.3748], ["Ga", 0.6667, 0.3333, 0.3748], ["Ga", 0.8333, 0.6667, 0.3748], ["Ga", 0.8333, 0.1667, 0.3748], ["N", 0.1667, 0.6667, 0.3613], ["N", 0.3333, 1.0, 0.3613], ["N", 0.1667, 0.1667, 0.3613], ["N", 0.3333, 0.5, 0.3613], ["N", 0.5, 0.8333, 0.3613], ["N", 0.5, 0.3333, 0.3613], ["N", 0.6667, 0.6667, 0.3613], ["N", 0.8333, 1.0, 0.3613], ["N", 0.6667, 0.1667, 0.3613], ["N", 0.8333, 0.5, 0.3613], ["N", 0.0, 0.8333, 0.3613], ["N", 1.0, 0.3333, 0.3613], ["H", 0.3333, 1.0, 0.3396], ["H", 0.1667, 0.1667, 0.3396], ["H", 0.3333, 0.5, 0.3396], ["H", 0.5, 0.8333, 0.3396], ["H", 0.6667, 0.6667, 0.3396], ["H", 0.6667, 0.1667, 0.3396], ["H", 0.8333, 0.5, 0.3396], ["H", 0.0, 0.8333, 0.3396], ["H", 1.0, 0.3333, 0.3396], ["Ga", 0.007, 0.5026, 0.0004], ["Ga", 0.1652, 0.8298, 0.003], ["Ga", 0.0022, 0.9978, 0.9981], ["Ga", 0.1666, 0.3327, 0.0004], ["Ga", 0.3382, 0.6729, 0.0006], ["Ga", 0.3354, 0.1668, 0.9971], ["Ga", 0.5018, 0.5026, 0.0056], ["Ga", 0.6653, 0.8372, 0.9982], ["Ga", 0.5029, 0.0016, 0.0022], ["Ga", 0.6765, 0.337, 0.9991], ["Ga", 0.8314, 0.6651, 0.9991], ["Ga", 0.8365, 0.172, 0.999], ["N", 0.1724, 0.6681, 0.0155], ["N", 0.3343, 0.0033, 0.0133], ["N", 0.1694, 0.166, 0.0121], ["N", 0.3352, 0.5018, 0.0143], ["N", 0.5029, 0.8333, 0.0149], ["N", 0.5031, 0.3338, 0.0119], ["N", 0.6674, 0.6713, 0.0137], ["N", 0.8359, 0.0022, 0.0117], ["N", 0.6705, 0.171, 0.0139], ["N", 0.8401, 0.5045, 0.0135], ["N", 0.9955, 0.8311, 0.014], ["N", 0.0022, 0.3333, 0.0145], ["Ga", 0.1672, 0.6663, 0.0558], ["Ga", 0.3336, 0.0009, 0.0549], ["Ga", 0.1668, 0.1661, 0.0541], ["Ga", 0.3322, 0.5004, 0.0557], ["Ga", 0.5005, 0.8326, 0.0555], ["Ga", 0.5002, 0.3315, 0.0548], ["Ga", 0.6683, 0.6693, 0.0553], ["Ga", 0.8339, 0.0007, 0.0538], ["Ga", 0.6682, 0.1678, 0.0549], ["Ga", 0.835, 0.5012, 0.0547], ["Ga", 0.9985, 0.833, 0.055], ["Ga", 0.9998, 0.3332, 0.0551], ["N", 0.0, 0.5, 0.0687], ["N", 0.1667, 0.8333, 0.0687], ["N", 0.0, 0.0, 0.0687], ["N", 0.1667, 0.3333, 0.0687], ["N", 0.3333, 0.6667, 0.0687], ["N", 0.3333, 0.1667, 0.0687], ["N", 0.5, 0.5, 0.0687], ["N", 0.6667, 0.8333, 0.0687], ["N", 0.5, 0.0, 0.0687], ["N", 0.6667, 0.3333, 0.0687], ["N", 0.8333, 0.6667, 0.0687], ["N", 0.8333, 0.1667, 0.0687], ["Ga", 0.0, 0.5, 0.1102], ["Ga", 0.1667, 0.8333, 0.1102], ["Ga", 0.0, 0.0, 0.1102], ["Ga", 0.1667, 0.3333, 0.1102], ["Ga", 0.3333, 0.6667, 0.1102], ["Ga", 0.3333, 0.1667, 0.1102], ["Ga", 0.5, 0.5, 0.1102], ["Ga", 0.6667, 0.8333, 0.1102], ["Ga", 0.5, 0.0, 0.1102], ["Ga", 0.6667, 0.3333, 0.1102], ["Ga", 0.8333, 0.6667, 0.1102], ["Ga", 0.8333, 0.1667, 0.1102], ["N", 0.1667, 0.6667, 0.1238], ["N", 0.3333, 1.0, 0.1238], ["N", 0.1667, 0.1667, 0.1238], ["N", 0.3333, 0.5, 0.1238], ["N", 0.5, 0.8333, 0.1238], ["N", 0.5, 0.3333, 0.1238], ["N", 0.6667, 0.6667, 0.1238], ["N", 0.8333, 1.0, 0.1238], ["N", 0.6667, 0.1667, 0.1238], ["N", 0.8333, 0.5, 0.1238], ["N", 0.0, 0.8333, 0.1238], ["N", 1.0, 0.3333, 0.1238], ["Ga", 0.1667, 0.6667, 0.1653], ["Ga", 0.3333, 1.0, 0.1653], ["Ga", 0.1667, 0.1667, 0.1653], ["Ga", 0.3333, 0.5, 0.1653], ["Ga", 0.5, 0.8333, 0.1653], ["Ga", 0.5, 0.3333, 0.1653], ["Ga", 0.6667, 0.6667, 0.1653], ["Ga", 0.8333, 1.0, 0.1653], ["Ga", 0.6667, 0.1667, 0.1653], ["Ga", 0.8333, 0.5, 0.1653], ["Ga", 0.0, 0.8333, 0.1653], ["Ga", 1.0, 0.3333, 0.1653], ["N", 0.0, 0.5, 0.1789], ["N", 0.1667, 0.8333, 0.1789], ["N", 0.0, 0.0, 0.1789], ["N", 0.1667, 0.3333, 0.1789], ["N", 0.3333, 0.6667, 0.1789], ["N", 0.3333, 0.1667, 0.1789], ["N", 0.5, 0.5, 0.1789], ["N", 0.6667, 0.8333, 0.1789], ["N", 0.5, 0.0, 0.1789], ["N", 0.6667, 0.3333, 0.1789], ["N", 0.8333, 0.6667, 0.1789], ["N", 0.8333, 0.1667, 0.1789], ["Ga", 0.0, 0.5, 0.2204], ["Ga", 0.1667, 0.8333, 0.2204], ["Ga", 0.0, 0.0, 0.2204], ["Ga", 0.1667, 0.3333, 0.2204], ["Ga", 0.3333, 0.6667, 0.2204], ["Ga", 0.3333, 0.1667, 0.2204], ["Ga", 0.5, 0.5, 0.2204], ["Ga", 0.6667, 0.8333, 0.2204], ["Ga", 0.5, 0.0, 0.2204], ["Ga", 0.6667, 0.3333, 0.2204], ["Ga", 0.8333, 0.6667, 0.2204], ["Ga", 0.8333, 0.1667, 0.2204], ["N", 0.1667, 0.6667, 0.234], ["N", 0.3333, 1.0, 0.234], ["N", 0.1667, 0.1667, 0.234], ["N", 0.3333, 0.5, 0.234], ["N", 0.5, 0.8333, 0.234], ["N", 0.5, 0.3333, 0.234], ["N", 0.6667, 0.6667, 0.234], ["N", 0.8333, 1.0, 0.234], ["N", 0.6667, 0.1667, 0.234], ["N", 0.8333, 0.5, 0.234], ["N", 0.0, 0.8333, 0.234], ["N", 1.0, 0.3333, 0.234], ["H", 0.3333, 1.0, 0.2556], ["H", 0.1667, 0.1667, 0.2556], ["H", 0.3333, 0.5, 0.2556], ["H", 0.5, 0.8333, 0.2556], ["H", 0.6667, 0.6667, 0.2556], ["H", 0.6667, 0.1667, 0.2556], ["H", 0.8333, 0.5, 0.2556], ["H", 0.0, 0.8333, 0.2556], ["H", 1.0, 0.3333, 0.2556], ["Zr", 0.954, 0.3061, 0.6549], ["O", 0.1821, 0.4984, 0.9179], ["Si", 0.8354, 0.1847, 0.9281], ["O", 0.9089, 0.6601, 0.8659], ["Si", 0.3308, 0.8142, 0.6458], ["N", 0.4071, 0.9898, 0.7873], ["O", 0.0395, 0.3329, 0.6948], ["Si", 0.4882, 0.3536, 0.7554], ["O", 0.7531, 0.862, 0.838], ["O", 0.1098, 0.8717, 0.7774], ["O", 0.9824, 0.9568, 0.6405], ["O", 0.3834, 0.0526, 0.6832], ["Zr", 0.8272, 0.8864, 0.9312], ["Zr", 0.6911, 0.9706, 0.8628], ["Zr", 0.884, 0.69, 0.704], ["Zr", 0.5326, 0.9004, 0.8], ["Si", 0.1914, 0.0339, 0.8575], ["O", 0.4721, 0.1994, 0.908], ["Si", 0.8172, 0.2605, 0.8151], ["O", 0.3268, 0.7138, 0.8896], ["O", 0.1737, 0.6015, 0.7444], ["O", 0.0524, 0.5245, 0.8743], ["O", 0.0075, 0.9717, 0.9593], ["O", 0.8217, 0.516, 0.6804], ["O", 0.6757, 0.8665, 0.9016], ["O", 0.8877, 0.3619, 0.7417], ["O", 0.3187, 0.5112, 0.6802], ["O", 0.7954, 0.5296, 0.9143], ["O", 0.2814, 0.2731, 0.914], ["N", 0.3616, 0.9255, 0.7331], ["O", 0.1376, 0.8039, 0.9655], ["O", 0.6188, 0.1482, 0.7479], ["Si", 0.7345, 0.0759, 0.6915], ["O", 0.2236, 0.7538, 0.8446], ["Zr", 0.1459, 0.2765, 0.8258], ["O", 0.0851, 0.694, 0.9111], ["N", 0.9471, 0.8203, 0.9128], ["O", 0.5613, 0.6258, 0.813], ["Si", 0.3258, 0.5182, 0.6466], ["O", 0.1059, 0.9143, 0.8343], ["Si", 0.9556, 0.2777, 0.725], ["N", 0.946, 0.4639, 0.6346], ["O", 0.6762, 0.0877, 0.9189], ["Si", 0.7265, 0.3168, 0.7556], ["O", 0.1755, 0.39, 0.6342], ["O", 0.0982, 0.347, 0.8649], ["O", 0.1935, 0.3697, 0.9624], ["O", 0.4645, 0.389, 0.7879], ["O", 0.917, 0.1666, 0.6264], ["O", 0.4908, 0.8189, 0.8403], ["Zr", 0.1058, 0.241, 0.8982], ["Zr", 0.1411, 0.9111, 0.935], ["O", 0.7567, 0.2141, 0.6741], ["Si", 0.4102, 0.9338, 0.6997], ["O", 0.2345, 0.9953, 0.8884], ["O", 0.3928, 0.3996, 0.7365], ["N", 0.4799, 0.9791, 0.8754], ["Si", 0.4009, 0.0384, 0.8971], ["Si", 0.4094, 0.2682, 0.9301], ["O", 0.5351, 0.4252, 0.9383], ["O", 0.2637, 0.4576, 0.7954], ["O", 0.802, 0.7825, 0.6818], ["O", 0.6773, 0.8564, 0.7854], ["Si", 0.8207, 0.8894, 0.6564], ["Si", 0.9554, 0.7218, 0.779], ["O", 0.1642, 0.1436, 0.6894], ["O", 0.8365, 0.7326, 0.7984], ["O", 0.3246, 0.6656, 0.6335], ["Si", 0.9244, 0.669, 0.8998], ["O", 0.3353, 0.6555, 0.961], ["Si", 0.3705, 0.8181, 0.8611], ["O", 0.8261, 0.1214, 0.7207], ["Si", 0.8258, 0.5062, 0.6463], ["Si", 0.4519, 0.0667, 0.7548], ["O", 0.1156, 0.1268, 0.8648], ["Si", 0.9376, 0.336, 0.8701], ["Zr", 0.0107, 0.614, 0.8377], ["O", 0.1984, 0.8311, 0.6349], ["O", 0.7687, 0.6358, 0.9616], ["Zr", 0.5004, 0.245, 0.6638], ["N", 0.023, 0.6182, 0.7921], ["O", 0.4345, 0.3407, 0.6839], ["O", 0.3467, 0.3949, 0.8369], ["O", 0.8585, 0.207, 0.9613], ["O", 0.1548, 0.1534, 0.7983], ["O", 0.8583, 0.1561, 0.8672], ["O", 0.0898, 0.3087, 0.7444], ["Si", 0.164, 0.6113, 0.8986], ["O", 0.7593, 0.3143, 0.7892], ["O", 0.5719, 0.9717, 0.6966], ["Zr", 0.1646, 0.9982, 0.6673], ["O", 0.6667, 0.3699, 0.635], ["O", 0.977, 0.2889, 0.804], ["O", 0.3341, 0.1596, 0.9571], ["O", 0.3903, 0.1755, 0.756], ["O", 0.3352, 0.1526, 0.6362], ["O", 0.4553, 0.5142, 0.6324], ["Zr", 0.2395, 0.7804, 0.7659], ["Zr", 0.2633, 0.3435, 0.7053], ["N", 0.6515, 0.4067, 0.7454], ["O", 0.5232, 0.9785, 0.9657], ["O", 0.4712, 0.9467, 0.6335], ["O", 0.9095, 0.6984, 0.7457], ["O", 0.0705, 0.831, 0.6907], ["O", 0.3245, 0.7962, 0.6796], ["O", 0.3505, 0.9357, 0.925], ["O", 0.0548, 0.5113, 0.9635], ["O", 0.663, 0.8389, 0.9586], ["O", 0.8149, 0.0157, 0.6728], ["Si", 0.7059, 0.4889, 0.9437], ["O", 0.9203, 0.3189, 0.9065], ["Zr", 0.1038, 0.4607, 0.7734], ["Zr", 0.2506, 0.044, 0.8019], ["Si", 0.1908, 0.5088, 0.9526], ["O", 0.7007, 0.0937, 0.8211], ["O", 0.7032, 0.8279, 0.6325], ["O", 0.3346, 0.1279, 0.84], ["Zr", 0.5244, 0.8953, 0.9313], ["Si", 0.4202, 0.4782, 0.808], ["O", 0.9281, 0.1017, 0.9205], ["Si", 0.7143, 0.7697, 0.8086], ["N", 0.8695, 0.3793, 0.8422], ["O", 0.3596, 0.7306, 0.7873], ["O", 0.8409, 0.6455, 0.6322], ["O", 0.7098, 0.3662, 0.9612]]}, "definitions": "The barrier for holes is the channel's valence edge less the insulator's, and that for electrons is the insulator's conduction edge less the channel's. By our own rule, the glass's valence edge passes over one filled level for every 20 anions, which in oxides usually puts it 0.2 to 0.7 eV under the highest, and with nitrogen can put it further. Its conduction edge passes over up to as many empty levels that are spread over fewer than ten atoms.", "run_times": ["r²SCAN and HSE06 on the channel's crystal (4 atoms): 11 s on 16 vCPUs (Intel Xeon).", "melt, quench and vibrations of the glass with PET-MAD, 6 runs (110 atoms): 1,999 to 2,077 s each on 4 vCPUs (AMD EPYC).", "r²SCAN relaxation of the glass in the DFT code, 6 runs (110 atoms): 209 to 580 s each on 16 vCPUs (Intel Xeon).", "levels of the glass in the DFT code, once with HSE06 and twice with dielectric-dependent PBE0, 6 runs (110 atoms): 206 to 447 s each on 16 vCPUs (AMD EPYC, Intel Xeon).", "melt and quench of the insulator on the channel with PET-MAD, 10 runs (293 atoms): 727 to 2,037 s each on 16 vCPUs (AMD EPYC, Intel Xeon).", "r²SCAN relaxation of the stack in the DFT code, 10 runs (383 atoms): 413 to 1,326 s each on 16 vCPUs (AMD EPYC, Intel Xeon)."]}